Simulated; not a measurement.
{"formula": "MnCoRh2", "space_group": "P4/mmm", "property": "magnetic moments under pressure", "method": {"name": "r²SCAN, from cells of slightly less and more volume with the shape and atoms relaxed, at 0 K", "program": "dft", "known_error": "In our tests of r²SCAN on three strongly magnetic metals, the net moment's fall with pressure was within 12% of the measured one in two of them, but three times too small in YFe₂, and in 29 crystals whose d ln m/d ln V was 1 or more, another meta-GGA found no magnetic order in half, and typically differed by a factor of two in the rest."}, "notes": ["The remaining notes are on the crystal's structure and ground state.", "r²SCAN puts the magnetic metals Cr, Fe and Co too low in energy beside many of their compounds, so one that has been made can seem unstable, most of all where that element is among its competing phases.", "r²SCAN can give a metal moments that are too large, or that the real one lacks, and can choose the wrong order."], "caution": "The crystal's structure or ground state is in some doubt; see the notes after the results.", "structure": {"cell": {"a": 4.255, "c": 3}, "sites": [["Mn", "1a", 0, 0, 0], ["Co", "1c", 0.5, 0.5, 0], ["Rh", "2e", 0, 0.5, 0.5]], "relaxed_in": "r²SCAN", "starting_structure": "a calculated one from the Alexandria database"}, "values": {"log_moment_slope_with_log_volume": 0.37, "hydrostatic_bulk_modulus_GPa": 192}, "ground_state": {"method": "r²SCAN", "program": "dft", "energy_above_hull_meV_per_atom": 20, "magnetic_order": "ferromagnetic"}, "notes_on_the_results": {"notes": ["With 2% less and more volume (steps of 0.02 in ln V), and the shape and atoms relaxed, in the same magnetic order, the pressure changes by +4.02 and −3.65 GPa, which is a bulk modulus of 192 GPa. Each 1% of volume changes a by 0.33% and c by 0.33%.", "The integral of the spin density's size, which is 2.15 μB per atom, changes by −0.75% when squeezed and by +0.71% when stretched, so d ln m/d ln V is 0.37. The net moment changes by −0.052 and +0.048 μB per formula unit.", "The remaining notes are on the crystal's structure and ground state.", "The crystal's relaxation moved far from the starting structure.", "The ground state leaves out spin–orbit coupling, which is strong on Rh, and can change or remove the moments, and with them the order and any gap."]}, "run_times": {"this_property": ["r²SCAN relaxation in a fixed cell, 5 runs (4 atoms, 3,630 k-points, spin-polarised, 1 step): 9 to 12 s each on 16 vCPUs (AMD EPYC), summing to 53 s."]}}